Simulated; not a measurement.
{"formula": "Cu3V4S8", "space_group": "Cm", "property": "plasma frequency and Fermi velocity", "method": {"name": "r²SCAN", "program": "The DFT code and BoltzTraP2 26.3.1", "known_error": "In our tests on 28 metals, its plasma frequencies missed the measured ones by 13% in the median and were mostly too high, most of all in the magnets Fe and FeSn, at 1.7 and 2.6 times the measured."}, "notes": ["BoltzTraP2 interpolated the bands from 642 irreducible k-points. The sums over the Fermi surface are at 300 K, without spin–orbit coupling. The plasma frequency is Drude's, unscreened. All electrons are taken to have one mean free path λ, which isn't calculated. Correlations that make electrons heavier are left out.", "These are the figures of the magnetic order that is given, and can change much with that order.", "The remaining notes are on the crystal's structure and ground state.", "Without a U, r²SCAN can turn an insulating sulfide or selenide with moments into a metal, as r²SCAN did GaV₄S₈ in our tests, though most such metals had no gap in HSE06 either.", "r²SCAN can give a metal moments that are too large, or that the real one lacks, and can choose the wrong order."], "caution": "Some of these results are doubtful; see the notes after them.", "structure": {"cell": {"a": 12.193, "b": 6.906, "c": 7.264, "beta": 123.8}, "sites": [["Cu", "2a", 0, 0, 0], ["Cu", "4b", 0.2412, 0.2444, 0.0008], ["V", "2a", 0.3554, 0, 0.5824], ["V", "2a", 0.8371, 0, 0.5677], ["V", "4b", 0.1092, 0.2765, 0.561], ["S", "2a", 0.0912, 0, 0.7892], ["S", "2a", 0.1183, 0, 0.3636], ["S", "2a", 0.6056, 0, 0.3193], ["S", "2a", 0.5984, 0, 0.8072], ["S", "4b", 0.3479, 0.2494, 0.8139], ["S", "4b", 0.3691, 0.2474, 0.365]], "relaxed_in": "r²SCAN", "starting_structure": "a measured one from the Crystallography Open Database"}, "values": {"plasma_frequency_eV": 0.48, "rms_fermi_velocity_1e5_m_per_s": 0.97, "resistivity_times_mean_free_path_1e-16_ohm_m2": 229, "lowest_plasma_frequency_eV": 0.4, "highest_plasma_frequency_eV": 0.61, "resistivity_times_mean_free_path_along_best_axis_1e-16_ohm_m2": 174, "resistivity_times_mean_free_path_along_worst_axis_1e-16_ohm_m2": 281, "spin_polarisation_of_current_percent": 100}, "ground_state": {"method": "r²SCAN", "program": "dft", "energy_above_hull_meV_per_atom": 73, "magnetic_order": "ferromagnetic", "kind_of_order_is_decided_in_this_method": false}, "notes_on_the_results": {"notes": ["The plasma frequency is 0.61 eV normal to the ab plane, 0.40 along b and 0.40 along a, with a root mean square of 0.48.", "The resistivity times λ is 174 × 10⁻¹⁶ Ω m² at 4° from the normal to the ab plane, 265 along b and 281 at 4° from a, with a harmonic mean of 229.", "The mean plasma frequency is 0.48 eV for the majority spin and 0.02 eV for the minority spin, which add in squares. In these sums the two spins have 0.16 and 0.00 states per eV and atom. With one relaxation time, the current's spin polarisation is 100%, in favour of the majority spin.", "In this method it has few carriers, whose number rests on a slight overlap of the bands, so these figures are only rough.", "The remaining notes are on the crystal's structure and ground state.", "Its volume ends 6% larger than in the measured structure from which it began, which is beyond the usual error.", "The magnetic order is undecided, since the lowest states are too close to rank with confidence."]}, "run_times": {"this_property": ["r²SCAN single point with band energies, 6 runs (15 atoms, 384 k-points, spin-polarised): from 69 s (bands at 86 k-points) to 2.4 min (bands at 320 k-points) on 16 vCPUs (AMD EPYC), summing to 11 min.", "BoltzTraP2, band interpolation and Boltzmann transport, 3 runs (15 atoms, 9 bands): from 4 s (86 irreducible k-points) to 5 s (642 irreducible k-points) on 4 vCPUs (AMD EPYC), summing to 13 s.", "Together these used 3.0 vCPU-hours."]}}